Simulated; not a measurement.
{"reaction": "[TaO(OH)₃(H₂O)₂] + C₆H₉N₃O₂ ⇌ [TaO(C₆H₈N₃O₂)(OH)₂] + 3 H₂O", "what": "Exchange of hydroxide, oxide or water for C₆H₉N₃O₂, to give Ta(V) with 1 × L-histidinate, at a net charge of 0", "ligand": {"name": "L-histidinate", "as_a_neutral_molecule": "C₆H₉N₃O₂", "SMILES_without_its_movable_protons,_and_with_its_donors_numbered": "[NH2:1][C@@H](Cc1c[n-:5]c[n:4]1)C([O-:2])=[O:3]"}, "about": "An equilibrium in water at 25 °C and infinite dilution, of the sort that decides what wet etches, cleans and polishes dissolve and keep in solution. A complex here has one central atom, and is given in its lowest form found, with whatever number of bound waters that has. Ions and ligands are crossed to fill series, so many of these species would really precipitate, polymerise or react further, or form too slowly to be seen, and none of that is considered.", "series": ["Exchange of hydroxide, oxide or water for C₆H₉N₃O₂, to give M(V) with 1 × L-histidinate, at a net charge of 0", "Exchange of hydroxide, oxide or water for L, with a charge of 0, to give Ta(V) with 1 × L, at a net charge of 0", "Exchange of hydroxide, oxide or water for C₆H₉N₃O₂, to give Ta(V) with n × L-histidinate, at a net charge of 0", "Exchange of hydroxide, oxide or water for C₆H₉N₃O₂, to give Ta(V) with 1 × L-histidinate, at a net charge of q"], "method": {"solvent": "There are two models of the water, both inside a continuum. The fuller one gives each solute 12 explicit outer waters, beyond any that are bound to its centre. The other has no outer waters. The continuum has no hydrogen bonds, and hydrates small or highly charged ions too weakly, so without outer waters a reaction that neutralises charge is often too favourable by many powers of ten.", "structures": "The learned potential OrbMol-v2, with a cheap continuum and corrections from DFT, searched the number of bound waters, the donors, the protons' places, the shape and the conformation. The lowest forms were then relaxed in B3LYP-D4 by PySCF, in C-PCM water with SMD's radii, with def2-SVP on H to F, def2-TZVP on heavier atoms (less the main groups' f functions), and diffuse functions on N, chalcogens and halogens. They were ranked by their free energy in ωB97M-V, the main method, less 8 kJ/mol for each bound water, which is our estimate of its gain from outer waters. The lowest was given outer waters, as were any close second and any likely form with one or two more bound waters, which may last only among outer ones. The lowest of those was then taken, by that method and the potential's vibrations, or by DFT's own where those were in doubt. It's used in every method. The model with no outer waters uses the form from which that cluster was begun, which needn't be its own lowest. Except under its clusters, a species is described below as it is with no outer waters.", "outer_waters": "The learned potential searched about 250 arrangements of the outer waters on that form, and B3LYP-D4 relaxed the whole of the likeliest cluster in which the solute keeps its protons and ligands. Its vibrations are from one-sided differences of DFT's forces, less the potential's estimate of their anharmonic error. A solute X has the chemical potential of X(H₂O)₁₂, less that of (H₂O)₁₂ at a twelfth of the liquid's concentration. One minimum so stands for the liquid's many arrangements. Bound waters may come off as it relaxes, which leaves more than 12 outer ones, and those further ones are subtracted at water's own chemical potential. The solute's conformation isn't searched again among the waters, so it may keep an inner hydrogen bond that they would really open. A free ligand, or an ion with only water's ligands, usually has the mean of two or three independent searches. Any CCSD(T) value with outer waters is ωB97M-V's, plus what CCSD(T) changes in the reaction without them, in which each proton is for this counted as H₃O⁺ less H₂O. There is none if a species has another form among the waters.", "free_energies": "All methods share the terms for nuclear motion: a rigid rotor with B3LYP-D4's unscaled harmonic vibrations, from differences of its forces, with Grimme's free-rotor entropy for modes under about 100 cm⁻¹. Small imaginary wavenumbers, which waters' nearly free turns often give, count as real. The terms include the spin's multiplicity and the symmetry number, which for a complex and its clusters is that of its donors on the nearest ideal polyhedron, halved if it's chiral and its ligand isn't. A linear complex has the whole molecule's, if that is larger. Other forms, conformers and orbital degeneracy aren't counted. Solutes are at 1 mol/L, and water is the pure liquid.", "stand_ins": "So it searched again, with a closed-shell element standing in for the centre, for the outer waters of [TaO(OH)₃(H₂O)₂], and for the outer waters of [TaO(C₆H₈N₃O₂)(OH)₂]. DFT relaxed both results with the real element, and the second was taken if it was clearly lower or a new form.", "energies": "Final energies are single points by PySCF, in the def2-TZVPD basis with density fitting, in SMD's continuum of water at 25 °C, with SMD18's radii for Br and I and at least 2 Å for each metal. Elements past Kr have def2's scalar-relativistic core potentials, and there is no other relativity, no spin–orbit coupling and no counterpoise correction. The second continuum is C-PCM, with 1.2 times the van der Waals radii (1.32 Å for H, and at least 2.4 Å for metals) and no surface tensions. The values in a vacuum are on the same structures. There most ions with two or more negative charges don't bind their last electrons, which only the basis holds in.", "water": "With outer waters, a water molecule's chemical potential is the step from (H₂O)₁₂ to (H₂O)₁₃, by the means of about 16 searches of each. Without them, it's that of one molecule in the continuum, at 55.34 mol/L.", "properties": "Charges, spins and Wiberg's bond orders are of ωB97M-V's orbitals in SMD, in intrinsic atomic orbitals that are built on the free atoms' Hartree–Fock orbitals. The frontier levels are that calculation's too, where the lowest empty one is often a diffuse state, and the dipole is about the centre of mass.", "tests": "Of 464 species that were searched again with twice the starts, 13 came out over 14 kJ/mol lower with outer waters, which is 2.5 powers of ten in a constant, and 13 as much higher. The largest fall was 25 kJ/mol. Of 925 searches of outer waters on ions that had several, 1 ended over 25 kJ/mol above their middle one, or the lower of two. Such a stray is left out, but wouldn't be noticed in a complex with a ligand, which nearly always has only one. In 189 reactions with no outer waters, ωB97M-V/def2-QZVPPD was 2.9 kJ/mol from the main method on average (4.2% of their free energies' mean size). In 189 reactions with no outer waters, ωB97M-V by Psi4 was 0.9 kJ/mol from the main method on average (1.3% of their free energies' mean size).", "runs": "The runs below include those on rival forms, whose warnings needn't apply to the forms that are used."}, "results": [{"model": "with 12 outer waters", "equation": "[TaO(OH)₃(H₂O)₂] + C₆H₉N₃O₂ ⇌ [TaO(C₆H₈N₃O₂)(OH)₂] + 3 H₂O", "known_error": "We found too few measured constants of this sort to check it. As a rough guide, this is the check of our binding constants. Against 553 binding constants that were measured, or follow from measured constants, ωB97M-V's values with 12 outer waters were 2.5 powers of ten off on average (50% of their mean size), with a mean error of +1.8.", "scatter": "Independent searches of one solute's outer waters scatter by about 6 kJ/mol, which here is a standard deviation of about 1.4 in the value.", "log₁₀ K of exchange": {"ωB97M-V": 0.4, "PBE0-D3(BJ)": 2.2, "r²SCAN-D4": -1.0}, "agreement": "The 3 methods differ in sign, and span 3.2. They share the structures and the model of the water, whose errors aren't in that spread."}, {"model": "with no outer waters", "equation": "[TaO(OH)₃(H₂O)₂] + C₆H₉N₃O₂ ⇌ [TaO(C₆H₈N₃O₂)(OH)₂] + 3 H₂O", "known_error": "We found too few measured constants of this sort to check it. As a rough guide, this is the check of our binding constants. Against 553 binding constants that were measured, or follow from measured constants, ωB97M-V's values with no outer waters were 9.3 powers of ten off on average (185% of their mean size), with a mean error of +9.3.", "log₁₀ K of exchange": {"ωB97M-V": 10.1, "PBE0-D3(BJ)": 10.3, "r²SCAN-D4": 7.8, "LC-ωPBE-D3(BJ)": 12.1}, "agreement": "The 4 methods agree in sign, and span 4.3, or 43% of ωB97M-V's value. They share the structures and the model of the water, whose errors aren't in that spread.", "in_another_continuum": {"ωB97M-V in C-PCM": 13.3}}], "free_energy's_parts_kJ_per_mol": {"ωB97M-V energy in a vacuum": -150.9, "ωB97M-V SMD solvation": 126.0, "B3LYP-D4 nuclear motion, with spin and symmetry": -33.0, "total with no outer waters": -57.8, "ωB97M-V change to the model with outer waters": 55.7, "total with 12 outer waters": -2.1}, "species": [{"species": "[TaO(OH)₃(H₂O)₂]", "spin": "singlet", "coordination_number": 6, "shape": "distorted octahedral", "opposite_each_other": ["H₂O and O", "H₂O and OH", "OH and OH"], "bonds_to_the_centre": [{"donor": "O", "B3LYP-D4_lengths_Å": [1.771], "ωB97M-V_bond_orders": [1.7]}, {"donor": "OH", "B3LYP-D4_lengths_Å": [1.96, 1.98, 1.981], "ωB97M-V_bond_orders": [0.83, 0.78, 0.77]}, {"donor": "H₂O", "B3LYP-D4_lengths_Å": [2.268, 2.445], "ωB97M-V_bond_orders": [0.3, 0.19]}], "ωB97M-V_charges_e": {"Ta": 1.89, "OH, on average": -0.46, "H₂O, on average": 0.16, "O": -0.81}, "most_positive_proton": {"on": "O", "ωB97M-V_charge_e": 0.441, "B3LYP-D4_bond_length_Å": 0.971}, "ωB97M-V_levels_eV": {"highest filled": -10.552, "lowest empty": 0.612}, "ωB97M-V_dipole_D": 18.75, "ωB97M-V_SMD_solvation_energy_kJ_per_mol": -246.6, "B3LYP-D4_zero_point_energy_kJ_per_mol": 237.2, "symmetry_number": 1, "searched": {"relaxations by the learned potential": 264, "constitutions ranked by DFT": 14, "forms that DFT began to relax": 7}, "other_forms": [{"form": "[Ta(OH)₅(H₂O)]", "spin": "singlet", "shape": "octahedral", "donors": {"OH": 5, "H₂O": 1}, "free_energy_above_it_with_no_outer_waters_kJ_per_mol": {"ωB97M-V": -6.3, "PBE0-D3(BJ)": -4.6, "r²SCAN-D4": -7.1, "LC-ωPBE-D3(BJ)": -8.1}}, {"form": "[Ta(OH)₅]", "spin": "singlet", "shape": "trigonal bipyramidal", "donors": {"OH": 5}, "free_energy_above_it_with_no_outer_waters_kJ_per_mol": {"ωB97M-V": 4.1, "PBE0-D3(BJ)": -0.4, "r²SCAN-D4": 3.8, "LC-ωPBE-D3(BJ)": -0.5}}], "forms_compared_with_outer_waters": {"about": "Each is from its own search, and as DFT left it. Their free energies are by ωB97M-V and the learned potential's vibrations, and are unsure by about 10 kJ/mol. ", "forms": [{"form": "[TaO(OH)₃(H₂O)₂]", "spin": "singlet", "shape": "octahedral", "donors": {"OH": 3, "H₂O": 2, "O": 1}, "free_energy_kJ_per_mol": 0}, {"form": "[Ta(OH)₅(H₂O)]", "spin": "singlet", "shape": "octahedral", "donors": {"OH": 5, "H₂O": 1}, "free_energy_kJ_per_mol": 1}]}, "its_clusters_with_outer_waters": [{"hydrogen_bonds_given_to_the_outer_waters": 6, "hydrogen_bonds_taken_from_them": 4, "ωB97M-V_charge_on_them_e": 0.1, "B3LYP-D4_bonds_to_the_centre_Å": {"O": [1.796], "OH": [1.96, 1.962, 2.007], "H₂O": [2.196, 2.381]}, "ωB97M-V_chemical_potential_less_that_with_no_outer_waters_kJ_per_mol": -24.8}, {"hydrogen_bonds_given_to_the_outer_waters": 7, "hydrogen_bonds_taken_from_them": 6, "ωB97M-V_charge_on_them_e": 0.1, "B3LYP-D4_bonds_to_the_centre_Å": {"O": [1.787], "OH": [1.928, 1.988, 2.009], "H₂O": [2.242, 2.423]}, "ωB97M-V_chemical_potential_less_that_with_no_outer_waters_kJ_per_mol": -14.5}]}, {"species": "C₆H₉N₃O₂", "spin": "singlet", "the_ligands'_movable_protons_are_on": {"amine N": 1, "ring N (like atom 5)": 1}, "most_positive_proton": {"on": "N", "ωB97M-V_charge_e": 0.378, "B3LYP-D4_bond_length_Å": 1.027}, "ωB97M-V_most_negative_donor's_charge_e": -0.76, "ωB97M-V_levels_eV": {"highest filled": -8.819, "lowest empty": 1.035}, "ωB97M-V_dipole_D": 13.22, "ωB97M-V_SMD_solvation_energy_kJ_per_mol": -175.1, "B3LYP-D4_zero_point_energy_kJ_per_mol": 424.7, "symmetry_number": 1, "searched": {"relaxations by the learned potential": 440, "constitutions ranked by DFT": 13, "forms that DFT began to relax": 18}, "its_clusters_with_outer_waters": [{"hydrogen_bonds_given_to_the_outer_waters": 4, "hydrogen_bonds_taken_from_them": 5, "ωB97M-V_charge_on_them_e": -0.18, "ωB97M-V_chemical_potential_less_that_with_no_outer_waters_kJ_per_mol": -16.1}, {"hydrogen_bonds_given_to_the_outer_waters": 3, "hydrogen_bonds_taken_from_them": 5, "ωB97M-V_charge_on_them_e": -0.18, "ωB97M-V_chemical_potential_less_that_with_no_outer_waters_kJ_per_mol": -4.8}, {"hydrogen_bonds_given_to_the_outer_waters": 3, "hydrogen_bonds_taken_from_them": 5, "ωB97M-V_charge_on_them_e": -0.2, "ωB97M-V_chemical_potential_less_that_with_no_outer_waters_kJ_per_mol": -10.7}]}, {"species": "[TaO(C₆H₈N₃O₂)(OH)₂]", "spin": "singlet", "coordination_number": 6, "shape": "distorted octahedral", "opposite_each_other": ["O and ring N (like atom 4) of C₆H₈N₃O₂", "OH and amine N of C₆H₈N₃O₂", "OH and carboxyl O of C₆H₈N₃O₂"], "bonds_to_the_centre": [{"donor": "carboxyl O of C₆H₈N₃O₂", "B3LYP-D4_lengths_Å": [2.107], "ωB97M-V_bond_orders": [0.49]}, {"donor": "amine N of C₆H₈N₃O₂", "B3LYP-D4_lengths_Å": [2.296], "ωB97M-V_bond_orders": [0.38]}, {"donor": "ring N (like atom 4) of C₆H₈N₃O₂", "B3LYP-D4_lengths_Å": [2.438], "ωB97M-V_bond_orders": [0.25]}, {"donor": "O", "B3LYP-D4_lengths_Å": [1.774], "ωB97M-V_bond_orders": [1.71]}, {"donor": "OH", "B3LYP-D4_lengths_Å": [1.948, 1.956], "ωB97M-V_bond_orders": [0.87, 0.85]}], "ωB97M-V_charges_e": {"Ta": 1.85, "C₆H₈N₃O₂": -0.22, "O": -0.8, "OH, on average": -0.42}, "the_ligands'_movable_protons_are_on": {"ring N (like atom 5)": 1}, "most_positive_proton": {"on": "O", "ωB97M-V_charge_e": 0.408, "B3LYP-D4_bond_length_Å": 0.968}, "ωB97M-V_levels_eV": {"highest filled": -9.013, "lowest empty": 0.812}, "ωB97M-V_dipole_D": 19.19, "ωB97M-V_SMD_solvation_energy_kJ_per_mol": -203.2, "B3LYP-D4_zero_point_energy_kJ_per_mol": 474.7, "symmetry_number": 1, "searched": {"relaxations by the learned potential": 264, "constitutions ranked by DFT": 32, "forms that DFT began to relax": 9}, "other_forms": [{"form": "[TaO(C₆H₈N₃O₂)(OH)₂(H₂O)]", "spin": "singlet", "shape": "octahedral", "donors": {"amine N of C₆H₈N₃O₂": 1, "carboxyl O of C₆H₈N₃O₂": 1, "OH": 2, "H₂O": 1, "O": 1}, "the_ligands'_movable_protons_are_on": {"ring N (like atom 5)": 1}, "free_energy_above_it_with_no_outer_waters_kJ_per_mol": {"ωB97M-V": 19.6, "PBE0-D3(BJ)": 17.5, "r²SCAN-D4": 12.5, "LC-ωPBE-D3(BJ)": 23.5}}, {"form": "[TaO(C₆H₉N₃O₂)(OH)₃]", "spin": "singlet", "shape": "octahedral", "donors": {"amine N of C₆H₉N₃O₂": 1, "carboxyl O of C₆H₉N₃O₂": 1, "O": 1, "OH": 3}, "the_ligands'_movable_protons_are_on": {"ring N (like atom 5)": 1, "ring N (like atom 4)": 1}, "free_energy_above_it_with_no_outer_waters_kJ_per_mol": {"ωB97M-V": 27.4, "PBE0-D3(BJ)": 26.8, "r²SCAN-D4": 22.8, "LC-ωPBE-D3(BJ)": 28.4}}], "B3LYP-D4_harmonic_wavenumbers_cm⁻¹": "54 64 103 114 126 155 160 195 204 220 228 244 268 289 306 310 337 359 454 465 528 577 588 617 624 645 651 666 680 697 718 802 831 861 876 901 923 950 1001 1028 1085 1090 1113 1160 1166 1226 1234 1293 1318 1338 1364 1374 1387 1426 1487 1532 1590 1617 1694 3044 3111 3116 3278 3285 3467 3529 3597 3809 3820", "B3LYP-D4_atoms_Å": "Ta 0.000 0.000 0.000; N 0.890 -1.728 1.223; C -0.037 -2.881 1.304; C -0.950 -2.762 2.530; C -1.848 -1.558 2.536; C -2.972 -1.353 3.301; N -3.409 -0.083 3.002; C -2.579 0.447 2.085; N -1.619 -0.420 1.774; C -0.856 -2.921 0.009; O -1.455 -3.935 -0.337; O -0.884 -1.799 -0.647; H 1.748 -2.009 0.739; H 1.182 -1.433 2.159; H 0.525 -3.821 1.385; H -1.558 -3.674 2.604; H -0.299 -2.749 3.421; H -3.479 -1.989 4.021; H -2.701 1.443 1.665; O 1.341 0.062 -1.160; O -1.374 1.037 -0.912; O 0.733 1.230 1.332; H -2.320 1.043 -0.706; H 0.298 1.334 2.191; H -4.225 0.380 3.398", "forms_compared_with_outer_waters": {"about": "Each is from its own search, and as DFT left it. Their free energies are by ωB97M-V and the learned potential's vibrations, and are unsure by about 10 kJ/mol. ", "forms": [{"form": "[TaO(C₆H₈N₃O₂)(OH)₂]", "spin": "singlet", "shape": "octahedral", "donors": {"amine N of C₆H₈N₃O₂": 1, "ring N (like atom 4) of C₆H₈N₃O₂": 1, "carboxyl O of C₆H₈N₃O₂": 1, "O": 1, "OH": 2}, "the_ligands'_movable_protons_are_on": {"ring N (like atom 5)": 1}, "free_energy_kJ_per_mol": 0}, {"form": "[TaO(C₆H₈N₃O₂)(OH)₂(H₂O)]", "spin": "singlet", "shape": "octahedral", "donors": {"amine N of C₆H₈N₃O₂": 1, "carboxyl O of C₆H₈N₃O₂": 1, "OH": 2, "H₂O": 1, "O": 1}, "the_ligands'_movable_protons_are_on": {"ring N (like atom 5)": 1}, "free_energy_kJ_per_mol": 5}]}, "its_clusters_with_outer_waters": [{"hydrogen_bonds_given_to_the_outer_waters": 2, "hydrogen_bonds_taken_from_them": 5, "ωB97M-V_charge_on_them_e": -0.12, "B3LYP-D4_bonds_to_the_centre_Å": {"carboxyl O of C₆H₈N₃O₂": [2.098], "amine N of C₆H₈N₃O₂": [2.275], "ring N (like atom 4) of C₆H₈N₃O₂": [2.423], "O": [1.781], "OH": [1.925, 1.984]}, "ωB97M-V_chemical_potential_less_that_with_no_outer_waters_kJ_per_mol": -1.6}], "the_first_cluster's_B3LYP-D4_atoms_Å": "Ta 0.000 0.000 0.000; N 0.308 -2.086 0.852; C -0.881 -2.942 0.651; C -1.838 -2.846 1.846; C -2.416 -1.477 2.055; C -3.532 -1.126 2.777; N -3.618 0.247 2.699; C -2.598 0.694 1.946; N -1.846 -0.323 1.535; C -1.585 -2.484 -0.630; O -2.504 -3.134 -1.127; O -1.180 -1.344 -1.097; H 1.132 -2.495 0.370; H 0.562 -2.055 1.844; H -0.585 -3.993 0.525; H -2.652 -3.572 1.710; H -1.281 -3.165 2.743; H -4.249 -1.724 3.334; H -2.432 1.742 1.714; O 1.489 -0.017 -0.977; O -1.036 1.439 -0.751; O 0.789 0.790 1.640; H -2.024 1.426 -0.937; H 0.195 0.995 2.378; H -4.337 0.830 3.124; O -4.012 3.597 0.566; H -3.049 3.766 0.690; H -4.338 3.352 1.444; O -3.633 1.474 -1.215; H -4.015 0.608 -0.944; H -3.913 2.139 -0.545; O 2.746 -0.582 3.050; H 2.334 -1.205 3.667; H 2.004 -0.162 2.554; O 0.956 4.711 1.933; H 1.667 4.028 1.842; H 0.797 4.781 2.886; O -4.630 -1.082 -0.646; H -4.667 -1.243 0.310; H -4.006 -1.759 -0.971; O 2.742 -3.115 -0.355; H 2.987 -4.002 -0.055; H 3.383 -2.505 0.094; O 3.955 1.020 -0.472; H 3.080 0.658 -0.755; H 3.707 1.684 0.207; O 2.788 2.684 1.550; H 2.073 2.005 1.558; H 3.328 2.460 2.344; O -1.256 3.898 0.502; H -0.481 4.172 1.051; H -1.032 3.019 0.119; O 4.396 -1.346 0.936; H 4.338 -0.502 0.425; H 3.859 -1.162 1.738; O 4.214 1.663 3.712; H 3.715 0.817 3.627; H 3.969 2.014 4.582; O -1.850 5.523 -1.653; H -1.625 4.952 -0.879; H -2.810 5.437 -1.744"}], "run_times": ["a search by a learned potential (OrbMol-v2, with a cheap continuum), with single points by B3LYP-D4 in C-PCM water in PySCF, 2 runs (3 to 14 atoms): 18 to 81 s each on 8 vCPUs (AMD EPYC, Intel Xeon).", "relaxation of the likeliest forms by B3LYP-D4 in C-PCM water, in PySCF, 3 runs (14 to 20 atoms): 387 to 511 s each on 8 vCPUs (AMD EPYC).", "a search by a learned potential (OrbMol-v2, with a cheap continuum), with single points and forces by B3LYP-D4 in C-PCM water in PySCF (20 atoms): 181 s on 8 vCPUs (AMD EPYC).", "relaxation of the likeliest forms by B3LYP-D4 in C-PCM water, in PySCF, 2 runs (3 to 11 atoms): 17 to 43 s each on 4 vCPUs (AMD EPYC, Intel Xeon).", "vibrations by B3LYP-D4 in C-PCM water, in PySCF, 2 runs (3 to 11 atoms): 5 to 230 s each on 4 vCPUs (AMD EPYC, Intel Xeon).", "def2-TZVPD single points in PySCF, in four functionals in SMD water, and in ωB97M-V also in C-PCM and a vacuum, 8 runs (3 to 20 atoms): 11 to 451 s each on 4 vCPUs (AMD EPYC, Intel Xeon).", "vibrations by B3LYP-D4 in C-PCM water, in PySCF, 6 runs (14 to 28 atoms): 143 to 1,745 s each on 16 vCPUs (AMD EPYC, Intel Xeon).", "a search for forms with more bound waters by a learned potential (OrbMol-v2, with a cheap continuum), with single points by B3LYP-D4 in C-PCM water in PySCF, 2 runs (17 to 31 atoms): 41 to 127 s each on 8 vCPUs (AMD EPYC, Intel Xeon).", "a search of outer waters by a learned potential (OrbMol-v2, with a cheap continuum), 9 runs (50 to 64 atoms): 566 to 1,696 s each on 32 vCPUs (AMD EPYC, Intel Xeon).", "relaxation with outer waters by B3LYP-D4 in C-PCM water, in PySCF, 11 runs (50 to 56 atoms): 409 to 1,006 s each on 16 vCPUs (AMD EPYC, Intel Xeon).", "a search of outer waters by a learned potential (OrbMol-v2, with a cheap continuum), with a closed-shell stand-in for the centre, 6 runs (50 to 64 atoms): 758 to 2,409 s each on 32 vCPUs (AMD EPYC, Intel Xeon).", "def2-TZVPD single points in PySCF, in three functionals in SMD water, 4 runs (50 atoms): 920 to 1,145 s each on 16 vCPUs (AMD EPYC).", "vibrations with outer waters by B3LYP-D4 in C-PCM water, in PySCF, 13 runs (50 to 61 atoms): 1,331 to 4,792 s each on 32 vCPUs (AMD EPYC, Intel Xeon).", "a search by a learned potential (OrbMol-v2, with a cheap continuum), with single points by B3LYP-D4 in C-PCM water in PySCF (20 atoms): 245 s on 16 vCPUs (AMD EPYC).", "a search by a learned potential (OrbMol-v2, with a cheap continuum), with single points and forces by B3LYP-D4 in C-PCM water in PySCF, 2 runs (20 to 34 atoms): 313 to 1,596 s each on 16 vCPUs (AMD EPYC).", "def2-TZVPD single points in PySCF, in three functionals in SMD water, 5 runs (56 to 64 atoms): 729 to 1,605 s each on 32 vCPUs (AMD EPYC, Intel Xeon).", "relaxation of the likeliest forms by B3LYP-D4 in C-PCM water, in PySCF (31 atoms): 878 s on 16 vCPUs (AMD EPYC).", "def2-TZVPD single points in PySCF, in four functionals in SMD water, and in ωB97M-V also in C-PCM and a vacuum, 4 runs (25 to 31 atoms): 531 to 1,282 s each on 8 vCPUs (AMD EPYC).", "relaxation with outer waters by B3LYP-D4 in C-PCM water, in PySCF, 4 runs (61 to 64 atoms): 1,107 to 1,522 s each on 32 vCPUs (AMD EPYC, Intel Xeon)."]}